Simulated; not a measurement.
{"formula": "W5B21", "space_group": "P6_3/m", "property": "the elastic constants, and the bulk, shear and Young's moduli", "method": {"name": "small strains, starting from the crystal as relaxed in SCAN", "program": "VASP 6.6.1", "run_in": "SCAN", "as_run": ["VASP strained the relaxed crystal, in SCAN."], "in_general": "The cell is strained slightly along each independent direction, its atoms are relaxed, and the elastic constants are read from the stresses, in the ground state's own method and magnetic order. The moduli are Hill's means for a dense polycrystal at 0 K. They say how a perfect crystal gives at first, and nothing of when it yields or breaks. Our DFT code, VASP or ABINIT gives the forces and stresses, and our own scripts fit the constants to them. Outside our DFT code they also relax the atoms, and they correct VASP's stress for its cutoff.", "caveats": ["The compound usually called WB₄ is really about WB₄.₂, with triangles of B in place of a third of the W on one site, at random. This is an ordered model of it. Stoichiometric WB₄, made under high pressure, is calculated apart."]}, "notes": ["VASP strained the relaxed crystal, in SCAN."], "structure": {"cell": {"a": 8.93, "c": 6.346}, "sites": [["W", "2a", 0, 0, 0.25], ["W", "2c", "1/3", "2/3", 0.25], ["W", "6h", -0.0001, 0.3362, 0.25], ["B", "6h", 0.5485, 0.3374, 0.25], ["B", "12i", 0.111, 0.2226, 0.0016], ["B", "12i", 0.1108, 0.554, -0.0054], ["B", "12i", 0.22, 0.4438, -0.0043]], "relaxed_in": "SCAN", "starting_structure": "a guess, made by ordering the partly filled sites of the structure that Lech et al. measured in 2015"}, "values": {"bulk_modulus_in_GPa": null, "shear_modulus_in_GPa": null, "Young's_modulus_in_GPa": null}, "notes_on_the_results": {"notes": ["Stiffness: no result. A strained cell's calculation didn't finish."]}, "run_times": {"this_calculation": ["The learned potential PET-OMat, finite-difference Hessian to precondition DFT's relaxation, 3 runs (52 atoms): 19 to 39 s each on 4 vCPUs (AMD EPYC), summing to 78 s.", "VASP, SCAN relaxation in a fixed cell for the elastic constants, 2 runs (52 atoms, 441 k-points): 46 min (5 steps) and 62 min (4 steps) on 32 vCPUs (AMD EPYC).", "VASP, SCAN relaxation in a fixed cell for the elastic constants, unfinished (52 atoms, 441 k-points): 10 h on 32 vCPUs (AMD EPYC).", "Together these used 377 vCPU-hours."]}}